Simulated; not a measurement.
{"formula": "CaPd8Pt4", "space_group": "I4/mmm", "property": "Bader charges", "method": {"name": "r²SCAN, with Bader's analysis of the density", "program": "our DFT code", "known_error": "In our tests on over 100 crystals, our DFT code's and VASP's mean charges of an element differed by 0.01 e in the median, and by about 0.3 e at most, in perchlorates, where our DFT code's match a calculation with all the electrons."}, "notes": ["Sites are numbered by element in the order of the structure's list, and are given only where an element's atoms differ by 0.05 e or more.", "A Bader charge is not an oxidation state: in a salt it's usually smaller, and in an alloy it also counts how the atoms share the space.", "Our own script averages the atoms' charges, and gives any maximum of the density on a bond between two like atoms of a non-metal or metalloid to those atoms.", "Electrons between the atoms, as in an electride, count as an atom's unless the density has a maximum there.", "The values leave out spin–orbit coupling."], "structure": {"cell": {"a": 9.047, "c": 5.264}, "sites": [["Ca", "2a", 0, 0, 0], ["Pd", "8i", 0.3487, 0, 0], ["Pd", "8j", 0.2804, 0.5, 0], ["Pt", "8f", 0.25, 0.25, 0.25]], "relaxed_in": "r²SCAN", "starting_structure": "a calculated one from the Alexandria database"}, "values": {"mean_charges_e": {"Ca": 1.5, "Pd": -0.03, "Pt": -0.31}, "charges_of_unlike_sites_e": {"Pd1": 0.01, "Pd2": -0.08}, "mean_basin_volumes_Å3": {"Ca": 13.3, "Pd": 16.5, "Pt": 17.4}}, "ground_state": {"method": "r²SCAN", "program": "our DFT code", "energy_above_hull_meV_per_atom": 48, "magnetic_order": "none"}, "run_times": {"this_property": ["Our DFT code, r²SCAN single point with Bader charges (13 atoms, 384 k-points): 60 s on 4 vCPUs (Intel Xeon)."]}}